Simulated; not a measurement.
{"formula": "Y4FePd", "space_group": "C2/c", "property": "orbital make-up of the electronic states", "method": {"name": "r²SCAN, with Löwdin's projections of the states", "program": "our DFT code", "known_error": "In our tests on 61 crystals, our DFT code and VASP agreed within 0.05 eV on a centre and 1 point on a share nine times in ten, but another choice of orbitals often changes a share by 10 to 60% of itself, and typically moves a centre by 0.1 eV, or by 0.3 for an early metal's d and 0.7 for a metal's p."}, "notes": ["Our DFT code projects the states on free atoms' orbitals, made orthogonal by Löwdin's method, and our own script averages over energy, so counts and shares are approximate.", "The remaining notes are on the crystal's structure and ground state.", "r²SCAN puts the magnetic metals Cr, Fe and Co too low in energy beside many of their compounds, so one that has been made can seem unstable, most of all where that element is among its competing phases.", "r²SCAN can give a metal moments that are too large, or that the real one lacks, and can choose the wrong order."], "values": {"filled_shells": null, "shares_at_the_fermi_level_percent": null}, "structure": {"cell": {"a": 9.03, "b": 13.187, "c": 6.288, "beta": 123.41}, "sites": [["Y", "8f", 0.126, 0.1756, 0.1014], ["Y", "8f", 0.203, 0.437, 0.2717], ["Fe", "4e", 0, 1, 0.25], ["Pd", "4e", 0, 0.6368, 0.25]], "relaxed_in": "r²SCAN", "starting_structure": "a calculated one from the Alexandria database"}, "ground_state": {"method": "r²SCAN", "program": "our DFT code", "energy_above_hull_meV_per_atom": 118, "magnetic_order": "antiferromagnetic"}, "notes_on_the_results": {"notes": ["A run for this analysis departs from the ground state's: the energy differs by over 25 meV per atom and a moment differs by 2.13 μB. So one of the two isn't converged, or they are in different states. For that reason its figures, which follow, don't count as the crystal's values. Filled states per atom, of the shells that this analysis covers, with their centre, and in brackets their mean energies around the 10% and the 90% mark: Y 4d, 2.0 electrons at −1.46 eV (−3.42 to −0.20); Fe 3d, 7.0 electrons at −1.06 eV (−1.69 to −0.51); Pd 4d, 9.3 electrons at −3.52 eV (−3.78 to −3.01). Energies are from the Fermi level, and states are counted down to −12 eV, or −17 for Y 4d. A shell may have gaps between its marks, and a little weight in a distant band can pull either one far out. The d shell of Y is wide enough to take in part of its neighbours' states, so its count can be too high.", "A run for this analysis departs from the ground state's: the energy differs by over 25 meV per atom and a moment differs by 2.13 μB. So one of the two isn't converged, or they are in different states. For that reason its figures, which follow, don't count as the crystal's values. States at the Fermi level, per eV and per atom of each element: Y 4d 0.816, Fe 3d 0.526 and Pd 4d 0.108. So the states there are 68% Y 4d, 11% Fe 3d, 2% Pd 4d and 19% in other orbitals. The d shell of Y is wide enough to take in part of its neighbours' states, so its share can be too high. All the states, of both spins, per eV and atom: 0.797 at the Fermi level. Below it they average 0.976 over 0.3 eV and 1.368 over 1.5 eV, and above it 1.130 and 1.202. Within 1.5 eV of the Fermi level, and averaged over about 0.1 eV, that density is highest (1.98) at −1.15 eV, and stays above half of that from −1.58 to −0.48 eV, which reaches beyond those 1.5 eV. It is lowest (0.80) at the Fermi level."]}, "run_times": {"this_property": ["Our DFT code, r²SCAN single point with density of states, 2 runs (24 atoms, 495-point k-mesh for the density of states, spin-polarised): 6.1 min (90 k-points) and 15 min (252 k-points) on 16 vCPUs (AMD EPYC)."]}}